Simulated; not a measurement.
{"formula": "TeSe2", "space_group": "C2/m", "property": "orbital make-up of the electronic states", "method": {"name": "r²SCAN+rVV10, with Löwdin's projections of the states", "program": "our DFT code", "known_error": "In our tests on 61 crystals, our DFT code and VASP agreed within 0.05 eV on a centre and 1 point on a share nine times in ten, but another choice of orbitals often changes a share by 10 to 60% of itself, and typically moves a centre by 0.1 eV, or by 0.3 for an early metal's d and 0.7 for a metal's p."}, "notes": ["Our DFT code projects the states on free atoms' orbitals, made orthogonal by Löwdin's method, and our own script averages over energy, so counts and shares are approximate.", "A shell's centre is the mean energy of the middle 80% of its filled states, over all its element's atoms, and its marks are the means around their 10% and 90% points. Its count includes its share of the bonds, so a formally empty shell has one too.", "Energies are from the valence-band top, and states are counted down to −17 eV. A shell may have gaps between its marks, so its centre is a mean and needn't be a level. Weight in a distant band can pull a mark far out, and the centre too.", "The shares of the highest filled and the lowest empty state are means over any states that are degenerate with them. Those within 0.3 eV can differ, since a flatter band nearby can outweigh that state.", "The rest of the states lies in shells that aren't named, such as most elements' outer s, or in no orbital, as between the atoms.", "These states are calculated without spin–orbit coupling, which would split Se 4p and Te 5p.", "The remaining notes are on the crystal's structure and ground state.", "Without spin–orbit coupling, a narrow gap in r²SCAN+rVV10 of a compound of Sb, Te, Hg or Tl can be too wide as well as too narrow."], "values": {"filled_shells": {"Te 5s": {"electrons_per_atom": 2.0, "centre_eV": -10.67, "lower_mark_eV": -13.6, "upper_mark_eV": -4.3}, "Te 5p": {"electrons_per_atom": 3.7, "centre_eV": -2.81, "lower_mark_eV": -6.9, "upper_mark_eV": -0.8}, "Se 4p": {"electrons_per_atom": 4.2, "centre_eV": -3.33, "lower_mark_eV": -7.0, "upper_mark_eV": -0.8}}, "shares_within_0.3_eV_of_the_valence_band_top_percent": {"Se 4p": 84, "Te 5s": 7, "Te 5p": 6, "the rest": 3}, "shares_within_0.3_eV_of_the_conduction_band_bottom_percent": {"Se 4p": 50, "Te 5p": 35, "the rest": 15}, "shares_of_the_highest_filled_state_percent": {"Se 4p": 88, "Te 5s": 7, "Te 5p": 3, "the rest": 2}, "shares_of_the_lowest_empty_state_percent": {"Se 4p": 44, "Te 5p": 39, "the rest": 17}}, "structure": {"cell": {"a": 10.18, "b": 3.925, "c": 5.105, "beta": 109.18}, "sites": [["Te", "2a", 0, 0, 0], ["Se", "4i", 0.4044, 0, 0.5841]], "relaxed_in": "r²SCAN+rVV10", "starting_structure": "a calculated one from the Alexandria database"}, "ground_state": {"method": "r²SCAN+rVV10", "program": "our DFT code", "energy_above_hull_meV_per_atom": 58, "magnetic_order": "none"}, "notes_on_the_results": {"notes": ["The remaining notes are on the crystal's structure and ground state.", "The crystal lies 58 meV per atom above another structure of this formula, one from the Materials Project in space group C2, whose strongest bonds, judged by their lengths, form chains."]}, "run_times": {"this_property": ["Our DFT code, r²SCAN+rVV10 single point with density of states (3 atoms, 384 k-points, 2,700-point k-mesh for the density of states): 9 s on 16 vCPUs (AMD EPYC)."]}}